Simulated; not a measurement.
{"film": "amorphous Sn–Zn oxide (Sn:Zn = 1:1)", "defect": "one H in an oxygen vacancy", "series": "Single H atoms in oxygen vacancies in amorphous Sn–Zn oxide (Sn:Zn = 1:1), from site to site", "method": "Plane-wave PAW DFT in our DFT code, at the one k-point (¼, ¼, ¼) and at the film's own fixed lattice. r²SCAN found the structures, with the middle of a smooth cutoff at 330 eV in the searches and then at 540 eV. HSE06, DD-PBE0 and HISS are single points at those structures, at 510 eV. DD-PBE0 has 1/ε∞ = 0.263 of exact exchange, by the film's calculated ε∞, and HISS is a double range-separated hybrid. An even number of electrons was relaxed without spin, and then tested for a lower magnetic state in r²SCAN, but in the hybrids only at saddles with a narrow gap. \"HSE06, relaxed\" is no single point, but has each structure converged again in HSE06. At each charge DFT relaxed starting structures about the site, and for a full shell that stayed there a learned potential proposed more. The lowest form at the site was taken, which needn't be the lowest in the cell. Where hops were searched, it then settled, step by step, into any lower minimum that it reaches with its electrons kept, either over less than 0.2 eV or, if that minimum is no hop away, by a way no higher than its lowest hop. Values are for the settled form unless they say otherwise. Only forms with the H on metal were searched, and a hydroxyl beside trapped electrons may lie lower, as one did by 1.1 eV in r²SCAN in a cell of amorphous SnO₂. Further electrons count as the defect's if a metal within 4.2 Å of the H has a good share of them, so their trap may be a new bond beside it. Some starts at −1 moved metals, an O or the H by 1 to 3 Å to make room for one, and how fast such a form arises is unknown. The learned potential followed up only the first round of those starts, and only where that gave a new or lower form. A formation energy has the Fermi level at the conduction edge, counts O from ½O₂ and H from ½H₂ at rest, and has Kumagai and Oba's correction for a charge's images. A level (q/q′) is the Fermi level at which those charges tie. Levels are counted from the same method's conduction edge in the perfect cell, with its atoms at rest, so a negative one is in the gap and a positive one in the band. That edge is at Γ, from a 2×2×2 mesh. Electrons that spread over more than a quarter of the atoms are the band's, and give no value. Atoms' shares and charges, lengths and harmonic wavenumbers are r²SCAN's. A free energy adds the ideal gas and three modes for each atom that comes or goes, and no other change in the film's vibrations or edges. To see whether the glass itself had relaxed, each full shell's form was undone, with any missing O put back in the best of up to 25 holes. A form one hop away wasn't, and may include such a gain. It's the end of one of the lowest few hops, and others may end lower. A metal counts as bonded to O and to H within 2.6 and 2.35 Å for Sn and 2.5 and 2.25 Å for Zn. A bond to O is broken or made if it passes that by 0.15 Å on both sides. Coordinates are in Å from the O, the vacant site, the H or the middle of two H.", "film's_making": "The film is modelled by 6 cubic and periodic cells of 155 atoms, with no surface and no hydrogen of their own. They're fully oxidised (Sn at +4, Zn at +2), so no cation dopes them, and they have no carriers. A learned potential cooled each from a melt, at 30 K/ps from 1,900 to 700 K, at no pressure. Its cations began mixed at random, and cells so small can't show whether they would separate. r²SCAN relaxed the cells to zero pressure, though a cube keeps a shear stress, mostly of 1 to 2 GPa, and aged them: it put a vacancy (neutral, and +2) or a proton at each O, or a hydride beside each metal atom, relaxed, undid that and relaxed again, and kept forms that were over 0.04 eV lower with no O–O or metal–metal bond. A wider search can still find lower ones. A sputtered or ALD film isn't made so, and its structure may differ.", "known_errors": "A random sample of defects was repeated, across some tens of amorphous oxides of In or Sn with various other cations. At the same structures, 34 r²SCAN levels differed in VASP by 0.03 eV, and 70 formation energies by 0.05 (root mean squares; 2 and 4% of the gap). From each method's conduction edge, 136 levels lay on average 0.53 eV higher in r²SCAN than in the RPA with G₀W₀'s edge, and 0.38 higher in HSE06 (20 and 14% of G₀W₀'s gap). DD-PBE0's and HISS's differed from the RPA's by 2 and 4% of it (root mean squares), though their gaps are 19 and 23% wider. None of those was a one-electron level, or that of a hydroxyl's own search. The following tests are of the same methods in amorphous In–Ga–Zn oxides, and not in this film. At 34 sites r²SCAN's search was repeated with twice the effort and another seed. Of their 60 forms, 49 kept their energy within 0.05 eV. Seven came out lower, by up to 0.4 eV (about 30% of r²SCAN's gap), and four higher, by up to 0.75. Forms in five compositions were relaxed again in cells eight times as large, in r²SCAN at the lower cutoff and with no new search. Some bare vacancies then gave their electrons to the band, and fell by 0.4 to 1.5 eV (30% of r²SCAN's gap or more), so the small cell can hold forms that a film wouldn't. They were all three neutral ones whose filled level lay within 0.3 eV of the conduction edge, three of 13 from there to 0.7, and seven of nine at +1 within 0.6, but none of 13 deeper forms. With electrons kept at the defect, 39 levels moved by 0.05 eV (root mean square; 4% of that gap), and 81 formation energies by 0.06, but 20 others, in which more than five atoms move over 0.5 Å, by 0.18 (15%). Those tests were made before starts that rearrange the film were added at −1. With about twice the starts, that form's energy then stayed within 0.05 eV at 11 of 16 sites, fell at two, by up to 0.7 eV (about half of r²SCAN's gap), and rose at three, by up to 0.5. In cells eight times as large, 20 forms with two electrons trapped beside one H were relaxed again too. Five of the nine whose filled level lay over r²SCAN's conduction edge or within 0.3 eV of it gave them to the band, but none of 11 deeper ones. With their electrons kept, their levels moved by 0.05 eV (root mean square; 3% of r²SCAN's gap).", "lab_check": "Nothing that this method gives for defects in this film has been checked against measurements. Against six measured amorphous oxides with Sn or Mg, HSE06's gaps were on average 31% too narrow, and HISS's and DD-PBE0's 12 and 15% off (root mean squares). What follows is of the same method in oxides of In, Ga and Zn alone. We found no measured thermodynamic level or formation energy of this defect in an amorphous film, so those and their trends with composition are unchecked. In crystalline ZnO, r²SCAN makes H on an O site a shallow donor, as is observed. Five of hydrogen's harmonic wavenumbers in crystalline ZnO and In₂O₃ were 5.3% from measured ones in r²SCAN (root mean square, with the stretches' anharmonicity taken out), which just misses our bar of 5%. This defect's two were 8% low and 5% high. HSE06's gap of amorphous InGaZnO₄ is 21% under measured ones, and DD-PBE0's and HISS's are 8 to 9% over.", "cell": {"atoms": "Sn31 Zn31 O93", "side_Å": 12.39, "film's_density_g/cm³": 6.2}, "site": "cell 6, site 91 (Sn3), an O that was chosen at random, apart from its cell's others", "that_O_in_the_perfect_film": {"its_metals_(and_how_many_O_each_has)": "Sn at 2.04 Å (6 O), Sn at 2.07 Å (6 O), Sn at 2.23 Å (6 O)", "Bader_charge_e": -1.29, "electron's_potential_energy_over_the_mean_at_O_eV": -0.25, "atoms_within_3.5_Å_xyz": "O 0.00 0.00 0.00; Sn 1.01 1.17 -1.33; Sn -1.90 0.73 0.37; Sn 1.02 -1.96 0.33; O 0.49 -2.04 -1.64; O -0.98 2.28 1.26; O -1.02 2.17 -1.41; O 2.63 -0.86 0.84; O -2.19 -0.89 1.66; O 0.52 -1.70 2.31; Zn 0.60 1.99 2.24; O 1.77 2.54 -0.09; O -2.81 0.33 -1.42; O 0.18 0.61 -3.11; O 2.70 0.08 -1.76; O -0.62 -3.28 0.54"}, "cell's_gap_eV": {"r²SCAN": 1.15, "HSE06": 2.26, "DD-PBE0": 3.09, "HISS": 3.25, "HSE06, relaxed": 2.33}, "calculated_static_permittivity_in_the_correction": 13.5, "charges": [{"charge": "+1", "starting_structures": "28", "hydrogen_is": "H on metal", "hydrogen": [{"nearest_O_Å": 2.278, "its_metals": "Sn at 1.88 Å (5 O), Sn at 1.90 Å (5 O)", "Bader_charge_e": -0.42}], "from_the_chosen_site_Å": 0.53, "film's_change": {"furthest_move": "O by 1.39 Å", "move_over_0.5_Å": "10 O, 5 Zn and 3 Sn", "bonds_broken": "6 Sn–O and 5 Zn–O", "bonds_made": "7 Sn–O and 7 Zn–O"}, "atoms_within_3.5_Å_xyz": "H 0.00 0.00 0.00; Sn 1.38 -0.04 -1.27; Sn -1.85 0.39 0.20; O 0.34 -1.90 -1.21; O -0.87 1.80 1.26; O -1.40 1.76 -1.36; O 2.04 1.70 -0.43; O -1.91 -1.35 1.53; Zn 0.29 1.12 2.58; O 2.68 -1.25 0.04; O 0.30 0.29 -2.96; O -2.66 -0.36 -1.52; O 0.84 -2.29 2.02; Sn 1.47 -2.92 0.16; O 2.28 0.53 2.58", "H's_wavenumbers_cm⁻¹": [1526, 833, 792], "formation_energy_eV": {"r²SCAN": 3.17, "HSE06": 3.36, "DD-PBE0": 3.76, "HISS": 4.26, "HSE06, relaxed": 3.41}, "of_which_the_images'_correction_in_r²SCAN_eV": 0.13, "a_lower_form_one_hop_away": {"hop": "H moves among the metals", "barrier_in_r²SCAN_eV": 0.68, "formation_energy_eV": {"r²SCAN": 2.54, "HSE06": 2.55, "DD-PBE0": 2.93, "HISS": 3.26, "HSE06, relaxed": 2.61}}, "to_add_for_a_free_energy_eV": {"note": "Those two gases can't be in equilibrium together. In H₂, water sets a far lower potential for O, which wasn't calculated."}}, {"charge": "0", "starting_structures": "11, of which 9 gave electrons to the conduction band", "hydrogen_is": "H on metal", "hydrogen": [{"nearest_O_Å": 2.509, "its_metals": "Sn at 1.78 Å (5 O), Sn at 2.11 Å (4 O)", "Bader_charge_e": -0.38}], "trapped_electrons": {"of_the_highest_filled_level": "Sn with 4 O has 26% (and gains 0.60 e)"}, "from_the_chosen_site_Å": 0.39, "film's_change": {"furthest_move": "Sn by 1.91 Å", "move_over_0.5_Å": "1 Sn, 1 Zn and 2 O", "bonds_broken": "2 Sn–O and 1 Zn–O", "bonds_made": "3 Sn–O and 3 Zn–O"}, "trapped_electrons'_Kohn–Sham_level_eV": {"r²SCAN": 0.04, "HSE06": -0.52, "DD-PBE0": -1.27, "HISS": -1.06, "HSE06, relaxed": -0.69}, "formation_energy_eV": {"r²SCAN": 5.19, "HSE06": 5.03, "DD-PBE0": 5.07, "HISS": 5.45, "HSE06, relaxed": 5.03}}, {"charge": "−1", "starting_structures": "81, of which 36 gave electrons to the conduction band, 4 went to another place or bonding and 2 trapped their charge elsewhere in the film", "hydrogen_is": "H on metal", "hydrogen": [{"nearest_O_Å": 2.461, "its_metals": "Sn at 1.70 Å (5 O)", "Bader_charge_e": -0.35}], "trapped_electrons": {"of_the_highest_filled_level": "Sn with 3 O has 30% (and gains 1.03 e)"}, "from_the_chosen_site_Å": 0.87, "film's_change": {"furthest_move": "O by 1.14 Å", "move_over_0.5_Å": "4 O, 2 Zn and 2 Sn", "bonds_broken": "3 Sn–O and 3 Zn–O", "bonds_made": "3 Sn–O and 2 Zn–O"}, "atoms_within_3.5_Å_xyz": "H 0.00 0.00 0.00; Sn -1.29 1.00 0.45; Sn 2.11 0.75 -0.85; O 1.30 -1.74 -1.15; O -1.38 -0.78 2.03; O -2.33 0.49 -1.32; O -0.81 2.43 -1.10; O -0.22 2.39 1.49; O 0.92 0.91 -2.57; O -1.92 -2.26 -0.91; Sn 2.12 -2.19 0.68; O 1.39 -1.56 2.46; Sn -1.16 1.40 -2.81; Zn 0.67 -1.00 -3.12; O 0.24 -3.26 0.84; Sn -0.13 -3.23 -1.18", "H's_wavenumbers_cm⁻¹": [1951, 741, 556], "trapped_electrons'_Kohn–Sham_level_eV": {"r²SCAN": -0.01, "HSE06": -0.58, "DD-PBE0": -1.32, "HISS": -1.09, "HSE06, relaxed": -0.64}, "formation_energy_eV": {"r²SCAN": 4.69, "HSE06": 4.25, "DD-PBE0": 3.92, "HISS": 4.24, "HSE06, relaxed": 4.19}, "of_which_the_images'_correction_in_r²SCAN_eV": 0.08, "to_add_for_a_free_energy_eV": {"note": "Those two gases can't be in equilibrium together. In H₂, water sets a far lower potential for O, which wasn't calculated."}}], "level_(+1/−1)_from_the_conduction_edge_eV": {"r²SCAN": 0.76, "HSE06": 0.45, "DD-PBE0": 0.08, "HISS": -0.01, "HSE06, relaxed": 0.39}, "that_level_with_the_lower_forms_one_hop_away_eV": {"r²SCAN": 1.07, "HSE06": 0.85, "DD-PBE0": 0.5, "HISS": 0.49, "HSE06, relaxed": 0.79}, "stable_charge_at_the_conduction_edge,_before_any_hop": {"r²SCAN": "+1", "HSE06": "+1", "DD-PBE0": "+1", "HISS": "−1", "HSE06, relaxed": "+1"}, "those_methods_agree_on_it": false, "formation_energy_of_this_site's_vacancy_with_no_H,_before_any_settling_elsewhere,_by_charge_eV": {"+2": {"r²SCAN": 3.53, "HSE06": 3.77, "DD-PBE0": 4.51, "HISS": 4.93}, "0": {"r²SCAN": 3.27, "HSE06": 3.18, "DD-PBE0": 3.24, "HISS": 3.8, "HSE06, relaxed": 3.16}}, "energy_of_filling_it_from_H₂,_for_each_H,_with_electrons_at_the_conduction_edge_eV": {"from charge 0 to +1": {"r²SCAN": -0.1, "HSE06": 0.18, "DD-PBE0": 0.52, "HISS": 0.46, "HSE06, relaxed": 0.25}, "from charge +2 to +1": {"r²SCAN": -0.36, "HSE06": -0.41, "DD-PBE0": -0.75, "HISS": -0.67}}, "notes": ["At charge +1, the film doesn't go back once the defect is undone, but in r²SCAN stays 0.18 eV over where it began.", "At charge 0, in r²SCAN and HSE06, the highest filled level lies over the conduction edge or within 0.6 eV of it, so in a larger cell the band may take its electrons.", "At charge −1, in r²SCAN, the highest filled level lies over the conduction edge or within 0.3 eV of it, so in a larger cell the band may take its electrons.", "In HISS, the other charge is the stable one after that hop."], "note_on_the_runs": "A run of rough relaxations has up to four, with the time of all and the steps of the longest.", "run_times": ["rough r²SCAN relaxations of a search, in our DFT code, 57 runs (155 atoms): 75 to 3,040 s each on 4 vCPUs (AMD EPYC, Intel Xeon).", "relaxations with a learned potential, and not DFT, 2 runs (155 atoms): 8 to 9 s each on one shared H100.", "r²SCAN relaxation and single point, in our DFT code, 5 runs (155 atoms): 172 to 910 s each on 8 vCPUs (AMD EPYC, Intel Xeon).", "single points in HSE06, DD-PBE0, HISS, with the search for lower states, in our DFT code, 4 runs (155 atoms): 37 to 134 s each on one H100.", "HSE06 relaxation and single point, in our DFT code, 4 runs (155 atoms): 23 to 55 s each on one H100.", "r²SCAN force constants by finite differences, in our DFT code, 3 runs (155 atoms): 158 to 175 s each on 8 vCPUs (AMD EPYC).", "the molecule O₂ in each method, in our DFT code (2 atoms): 215 s on 8 vCPUs (AMD EPYC).", "the molecule H₂ in each method, in our DFT code (2 atoms): 148 s on 8 vCPUs (AMD EPYC).", "single points in r²SCAN, HSE06, DD-PBE0, HISS, with the search for lower states, in our DFT code (155 atoms): 110 s on one H100.", "single points in HSE06, with the search for lower states, in our DFT code (155 atoms): 39 s on one H100."]}